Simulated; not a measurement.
{"formula": "Sr3OsO6", "space_group": "P-1", "property": "surface energy and work function", "of": {"face": "(0 0 1)", "termination": "half a plane of Sr, with O at 0.91 Å beneath it as cut"}, "method": {"name": "r²SCAN on a slab", "program": "dft"}, "notes": ["The cut leaves half of one plane on each side, and a face that ends in a whole plane can have very different values.", "The slab is bare and stoichiometric. A learned potential (PET-OMat) chose its cut and starting positions, from which r²SCAN relaxed it, with its middle held.", "The values leave out spin–orbit coupling.", "The remaining notes are on the crystal's structure and ground state.", "Without a U, r²SCAN can turn an insulating oxide or halide with moments into a metal.", "The magnetic orders were compared without spin–orbit coupling, which is strong on Os, and can change which is lowest.", "r²SCAN can give a metal moments that are too large, or that the real one lacks, and can choose the wrong order."], "caution": "Some of these results are doubtful; see the notes after them.", "structure": {"cell": {"a": 5.825, "b": 5.846, "c": 5.914, "alpha": 90.05, "beta": 118.63, "gamma": 119.01}, "sites": [["Sr", "1a", 0, 0, 0], ["Sr", "2i", 0.4953, 0.2598, 0.7248], ["Os", "1g", 0, 0.5, 0.5], ["O", "2i", 0.0238, 0.7999, 0.362], ["O", "2i", 0.0687, 0.6798, 0.816], ["O", "2i", 0.4542, 0.6741, 0.6787]], "relaxed_in": "r²SCAN", "starting_structure": "a calculated one from the Open Quantum Materials Database", "slab": {"atoms": 60, "thickness_A": 14.8, "surface_cell": {"a": 5.85, "b": 10.19, "gamma": 91.1}}}, "values": {"surface_energy_J_per_m2": null, "work_function_eV": null}, "ground_state": {"method": "r²SCAN", "program": "dft", "energy_above_hull_meV_per_atom": 30, "magnetic_order": "antiferromagnetic"}, "notes_on_the_results": {"notes": ["Those differ slightly, which adds to the error of any difference between the runs, and can by itself fail a check.", "More than 3.5 Å below the face, neighbouring atoms move 0.9 Å against each other as the slab relaxes, so it may no longer be a piece of this crystal. So its figures are unreliable, and none is given as a value.", "The cut breaks 16.8 Sr–O (2.38 to 2.54 Å) bonds per nm², besides 6.7 Sr–O (3.40 Å) contacts, for the two new faces together.", "The remaining notes are on the crystal's structure and ground state.", "The crystal lies 30 meV per atom above another structure of this formula, one built by analogy with a form of Sr₃TeO₆, in space group P-1 too but with its atoms arranged differently.", "Spin–orbit coupling takes the ground state's density of states at the Fermi level from 0.20 to 0.01 per eV per atom."], "on_the_method": {"known_error": "None applies, since it gives no value."}}, "run_times": {"this_property": ["The learned potential PET-OMat, first guess at the structure, which DFT may not use (20 atoms): 12 s on 4 vCPUs (AMD EPYC).", "The learned potential PET-OMat, screening and relaxations of candidate slabs, 3 runs (at most 96 atoms): from 2.0 min (1 face) to 9.6 min (12 faces) on 16 vCPUs (AMD EPYC), summing to 14 min.", "r²SCAN relaxation in a fixed cell, 5 runs (spin-polarised, cell with vacuum): from 5.7 min (40 atoms, 49 k-points, 7 steps) to 9.0 min (80 atoms, 25 k-points, 9 steps) on 16 vCPUs (AMD EPYC), summing to 34 min.", "r²SCAN single point, 9 runs (spin-polarised): from 82 s (20 atoms, 840 k-points) to 9.8 min (80 atoms, 49 k-points, cell with vacuum) on 16 vCPUs (AMD EPYC), summing to 46 min.", "r²SCAN relaxation in a fixed cell, 2 runs (60 atoms, 28 k-points, spin-polarised, cell with vacuum): 55 min (7 steps) and 98 min (12 steps) on 16 vCPUs (AMD EPYC).", "r²SCAN single point, 2 runs (60 atoms, 60 k-points, spin-polarised, cell with vacuum): 52 to 55 min each on 16 vCPUs (AMD EPYC).", "Together these used 94 vCPU-hours.", "These runs were for 7 cuts of its faces together."]}}